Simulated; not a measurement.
{"material": "Ti₃Pt₅ on InAlAs₂(110)", "family": "metallic compounds on III–V and II–VI semiconductors", "design": {"semiconductor": "InAlAs2", "face": "(110)", "contact": "Ti3Pt5"}, "name": "Ti₃Pt₅ on InAlAs₂(110)", "semiconductor": "InAlAs2", "semiconductor_face": "(110)", "contact": "Ti3Pt5", "contact_structure": "relaxed from COD 1522192", "contact_space_group": "Ibam", "spin": "none, so any magnetic order is left out", "terminating_element": null, "segregated_element": null, "method": "Periodic cells of alternating semiconductor and contact, each with two interfaces and its own orientation of the contact, which takes the strain. The learned potential PET-MAD chose each cell's endings and arrangement. Our DFT code then relaxed all but the semiconductor's middle in r²SCAN (PAW, 480 eV). A barrier joins r²SCAN's Fermi level to the bulk's HSE06 band edges through the electrostatic potential in that middle, with spin–orbit coupling in the valence edge. It and the interface energy are means of the cell's two interfaces. The interface energy is against the bulk semiconductor and the strained contact, whose strain energy is the learned potential's, at the chemical potentials given, which are in the middle of any range that is left free, and against the pure element for any added atoms. That with no reservoir has each cell at the potentials that favour it least, of those that the two crystals allow with the difference between the two mixed elements held as given. A relaxation has settled once its forces are under 0.12 eV/Å and the next step promises under 0.03 eV, or once they are under 0.35 eV/Å and two steps have gained under 0.03 eV.", "check_against_measurements": {"summary": "This method failed its comparison with measurements on such contacts. Against 47 published barriers of cleanly laid contacts on III–V crystals, nearly all pure metals and two on an antimony-covered face, it was 0.30 eV off (root mean square), and 0.19 eV too low on average. The difference between two contacts on one crystal was 0.22 eV off, which is worse than the 0.17 eV of predicting none, though the difference between two semiconductors under one metal did beat that. These compounds, the ordered alloys and interface energies are unchecked. So these values are this method's, and aren't known to be a real contact's.", "properties": {}}, "notes": ["with one cell, the barrier is that of the arrangement found, and another search could give a different one", "arsenic's chemical potential is against its layers as r²SCAN relaxed them, which lie much further apart than in grey arsenic", "every interface is clean and at 0 K; the search lets the outer 3 to 4 Å of each crystal mix, which for a reactive metal can take up most or all of the contact, as that may be only 11 Å thick", "the search is short and can miss the lowest arrangement, and the barriers have no image lowering or band bending", "the k-mesh is shifted to leave out the zone's centre, so states at a band's very edge aren't sampled; a negative barrier means that the Fermi level lies in the band, and its size is rough", "VASP supplied the band edges' small steps from the k-mesh to the true extrema, and the spin–orbit shift", "the two mixed elements' chemical potentials differ as the energies of formation of InAs and AlAs do, or as nearly as the contact allows", "InAlAs₂ is an ordered crystal, which stands for the alloy with equal parts"], "electron_barrier_eV": 0.49, "hole_barrier_eV": 0.88, "hse06_band_gap_eV": 1.36, "interface_energy_J_per_m2": 0.8, "interface_energy_with_no_reservoir_J_per_m2": 0.98, "values_are": "means over the cells", "cells_without_a_result": 0, "barrier_standard_error_eV": 0.14, "barrier_standard_error_is": "from the 0.14 eV by which such a contact's cells usually scatter", "chemical_potentials_against_the_elements_eV": {"In": -0.37, "Al": -0.85, "As": -0.37, "Ti": -1.37, "Pt": -0.82}, "cells": [{"contact_face": "(110)", "contact_strains_percent": [1.1, -3.8], "area_angstrom2": 49.0, "formula": "Al14As26In12Pt28Ti16", "electron_barrier_eV": 0.49, "hole_barrier_eV": 0.88, "interface_energy_J_per_m2": 0.8, "k_mesh": [4, 4, 1], "largest_force_eV_per_angstrom": 0.11, "relaxation_settled": true, "thickest_mixed_layer_angstrom": 0.0, "contact_atoms": 44, "contact_atoms_over_3.6_angstrom_from_the_semiconductors": 26, "structure_from_the_learned_potential": {"lattice_angstrom": [[4.156, 5.901, 0.0], [-4.156, 5.901, 0.0], [-0.013, 0.923, 40.537]], "species": ["Pt", "Pt", "Pt", "Ti", "Pt", "Ti", "Ti", "Ti", "Pt", "Pt", "Pt", "Pt", "Al", "As", "As", "Al", "As", "As", "In", "In", "Al", "Al", "As", "As", "As", "As", "In", "In", "Al", "As", "Al", "As", "As", "As", "In", "In", "Al", "As", "Al", "As", "As", "As", "In", "In", "Al", "As", "Al", "As", "As", "As", "In", "In", "Al", "Al", "As", "As", "As", "In", "In", "As", "Al", "As", "As", "Al", "Pt", "Pt", "Pt", "Pt", "Ti", "Ti", "Ti", "Pt", "Ti", "Pt", "Pt", "Pt", "Ti", "Pt", "Pt", "Ti", "Pt", "Pt", "Pt", "Ti", "Pt", "Ti", "Ti", "Pt", "Ti", "Pt", "Pt", "Pt", "Ti", "Pt", "Pt", "Ti"], "cartesian_positions_angstrom": [[0.004, 7.235, -15.683], [-2.012, 3.173, -15.533], [2.021, 3.173, -15.53], [0.007, 4.701, -15.022], [0.004, 11.188, -14.908], [-2.236, 6.832, -14.195], [2.247, 6.836, -14.195], [0.006, 8.936, -13.695], [-2.017, 4.44, -13.064], [2.03, 4.442, -13.056], [0.006, 6.462, -12.875], [0.006, 2.133, -12.788], [0.007, 11.469, -12.092], [1.803, 8.113, -11.815], [-1.791, 8.112, -11.818], [0.003, 4.419, -11.549], [0.004, 10.723, -9.492], [0.006, 4.354, -9.153], [1.899, 8.922, -9.24], [-1.892, 8.921, -9.243], [0.001, 11.827, -7.299], [0.0, 5.88, -7.24], [-2.04, 7.224, -7.27], [2.041, 7.223, -7.27], [0.0, 10.455, -5.194], [0.0, 4.554, -5.194], [2.078, 2.951, -5.194], [2.078, 8.852, -5.194], [4.156, 5.901, -3.117], [-2.078, 7.249, -3.117], [0.0, 5.901, -3.117], [2.078, 7.249, -3.117], [0.0, 10.455, -1.039], [0.0, 4.554, -1.039], [2.078, 2.951, -1.039], [2.078, 8.852, -1.039], [4.156, 5.901, 1.039], [-2.078, 7.249, 1.039], [0.0, 5.901, 1.039], [2.078, 7.249, 1.039], [0.0, 10.455, 3.117], [0.0, 4.554, 3.117], [2.078, 2.951, 3.117], [2.078, 8.852, 3.117], [4.156, 5.901, 5.194], [-2.078, 7.249, 5.194], [0.0, 5.901, 5.194], [2.078, 7.249, 5.194], [-0.001, 4.555, 7.235], [-0.002, 10.447, 7.316], [2.083, 8.852, 7.269], [-2.088, 8.851, 7.27], [-0.005, 5.966, 9.236], [-0.004, 11.753, 9.435], [2.106, 7.233, 9.355], [-2.114, 7.235, 9.357], [-0.004, 4.65, 11.255], [2.098, 8.909, 11.356], [-2.107, 8.912, 11.358], [-0.002, 10.433, 11.572], [-0.002, 5.653, 13.478], [-2.358, 7.835, 13.81], [2.336, 7.839, 13.812], [-0.004, 10.325, 14.153], [-0.008, 3.614, 14.906], [-0.011, 7.825, 14.883], [-2.03, 5.603, 15.006], [2.021, 5.602, 15.007], [-0.008, 1.139, 15.648], [-1.934, 9.14, 16.201], [1.916, 9.144, 16.202], [-0.01, 10.695, 16.886], [-0.009, 5.352, 17.005], [2.005, 6.881, 17.487], [-2.026, 6.879, 17.489], [-0.01, 2.812, 17.691], [-0.01, 8.432, 18.478], [2.092, 4.388, 18.748], [-2.113, 4.387, 18.751], [-0.01, 0.4, 19.068], [-0.01, 5.997, 19.722], [-2.09, 7.841, 20.038], [2.073, 7.838, 20.038], [-0.009, 3.43, 20.482], [-0.01, 9.981, 20.721], [-2.062, 5.494, 21.26], [2.041, 5.494, 21.261], [-0.009, 1.003, 21.792], [-0.01, 7.559, 22.032], [-2.084, 3.141, 22.457], [2.068, 3.141, 22.46], [-0.01, 4.989, 22.798], [-0.009, 10.588, 23.444], [2.089, 6.604, 23.763], [-2.108, 6.605, 23.766], [-0.01, 2.549, 24.024]]}, "structure_relaxed_in_r2scan": {"lattice_angstrom": [[4.156, 5.901, 0.0], [-4.156, 5.901, 0.0], [-0.008, 0.875, 40.513]], "species": ["Pt", "Pt", "Pt", "Ti", "Pt", "Ti", "Ti", "Ti", "Pt", "Pt", "Pt", "Pt", "Al", "As", "As", "Al", "As", "As", "In", "In", "Al", "Al", "As", "As", "As", "As", "In", "In", "Al", "As", "Al", "As", "As", "As", "In", "In", "Al", "As", "Al", "As", "As", "As", "In", "In", "Al", "As", "Al", "As", "As", "As", "In", "In", "Al", "Al", "As", "As", "As", "In", "In", "As", "Al", "As", "As", "Al", "Pt", "Pt", "Pt", "Pt", "Ti", "Ti", "Ti", "Pt", "Ti", "Pt", "Pt", "Pt", "Ti", "Pt", "Pt", "Ti", "Pt", "Pt", "Pt", "Ti", "Pt", "Ti", "Ti", "Pt", "Ti", "Pt", "Pt", "Pt", "Ti", "Pt", "Pt", "Ti"], "cartesian_positions_angstrom": [[0.001, 7.212, -15.689], [-2.05, 3.196, -15.561], [2.053, 3.196, -15.561], [0.001, 4.722, -15.023], [0.001, 11.237, -14.902], [-2.264, 6.91, -14.17], [2.266, 6.91, -14.17], [0.001, 8.947, -13.761], [-2.003, 4.475, -13.118], [2.005, 4.474, -13.118], [0.002, 6.488, -12.872], [0.001, 2.039, -12.605], [0.001, 11.426, -12.045], [1.766, 8.171, -11.829], [-1.764, 8.17, -11.829], [0.001, 4.432, -11.57], [0.001, 10.702, -9.461], [0.001, 4.33, -9.16], [1.902, 8.897, -9.244], [-1.9, 8.897, -9.244], [0.0, 11.824, -7.294], [0.0, 5.865, -7.254], [-2.04, 7.219, -7.259], [2.041, 7.219, -7.26], [0.0, 10.455, -5.194], [0.0, 4.554, -5.194], [2.078, 2.951, -5.194], [2.078, 8.852, -5.194], [4.156, 5.901, -3.117], [-2.078, 7.249, -3.117], [0.0, 5.901, -3.117], [2.078, 7.249, -3.117], [0.0, 10.455, -1.039], [0.0, 4.554, -1.039], [2.078, 2.951, -1.039], [2.078, 8.852, -1.039], [4.156, 5.901, 1.039], [-2.078, 7.249, 1.039], [0.0, 5.901, 1.039], [2.078, 7.249, 1.039], [0.0, 10.455, 3.117], [0.0, 4.554, 3.117], [2.078, 2.951, 3.117], [2.078, 8.852, 3.117], [4.156, 5.901, 5.194], [-2.078, 7.249, 5.194], [0.0, 5.901, 5.194], [2.078, 7.249, 5.194], [-0.001, 4.559, 7.235], [-0.001, 10.452, 7.314], [2.085, 8.849, 7.276], [-2.087, 8.849, 7.276], [-0.002, 5.967, 9.244], [-0.002, 11.751, 9.444], [2.109, 7.239, 9.354], [-2.113, 7.239, 9.354], [-0.003, 4.656, 11.264], [2.095, 8.91, 11.359], [-2.102, 8.91, 11.359], [-0.003, 10.437, 11.585], [-0.004, 5.682, 13.495], [-2.382, 7.808, 13.797], [2.373, 7.808, 13.797], [-0.005, 10.33, 14.174], [-0.005, 3.643, 14.893], [-0.005, 7.82, 14.896], [-2.018, 5.618, 15.058], [2.008, 5.618, 15.058], [-0.005, 1.181, 15.68], [-1.927, 9.122, 16.183], [1.916, 9.123, 16.183], [-0.006, 10.695, 16.877], [-0.006, 5.375, 16.998], [2.059, 6.889, 17.51], [-2.071, 6.888, 17.51], [-0.006, 2.868, 17.681], [-0.006, 8.408, 18.44], [2.111, 4.355, 18.76], [-2.124, 4.355, 18.76], [-0.007, 0.371, 19.088], [-0.007, 5.968, 19.702], [-2.046, 7.796, 20.053], [2.033, 7.796, 20.053], [-0.007, 3.408, 20.434], [-0.007, 9.946, 20.685], [-2.065, 5.487, 21.243], [2.051, 5.487, 21.243], [-0.007, 1.021, 21.789], [-0.007, 7.555, 22.059], [-2.056, 3.168, 22.41], [2.042, 3.168, 22.41], [-0.007, 4.991, 22.786], [-0.007, 10.608, 23.388], [2.106, 6.614, 23.716], [-2.12, 6.614, 23.716], [-0.007, 2.555, 24.022]]}}], "notes_on_the_results": {"notes": ["the search could add or remove atoms at the chemical potentials given, as if from a reservoir, and the interface energy includes what that gained; had the two crystals been their only source, with pure elements left over or the alloy's proportions shifted, the same cells would give 0.98 J/m², or less if those elements reacted in turn"]}, "run_times": ["structure search with the learned potential PET-MAD (96 atoms): 687 s on 16 vCPUs (AMD EPYC).", "r²SCAN relaxation in our DFT code (96 atoms): 97 s on 16 vCPUs (AMD EPYC).", "r²SCAN single point in our DFT code (96 atoms): 294 s on 16 vCPUs (AMD EPYC)."]}